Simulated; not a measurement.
{"formula": "Tl3Mn2SnF9", "space_group": "P-3m1", "property": "electric field gradients and quadrupole couplings", "method": {"name": "r²SCAN+U (U = 1.7 eV on Mn)", "program": "dft", "known_error": "In our tests on 74 crystals, none a known magnet or with a U, 83 quadrupole couplings lay typically 10% from the measured ones, but small ones can be far off, and in four salts with nearly degenerate d orbitals Fe's Mössbauer splittings were mostly 1.6 to 3 times too large."}, "notes": ["The gradients are for atoms at rest. Vzz is the tensor's principal value of largest size. A coupling is the size of eQVzz/h, for the isotope's tabulated quadrupole moment Q (Stone, IAEA, INDC(NDS)-0833, 2021). A site's number counts its element's sites in the structure's order.", "Spin–orbit coupling is left out, which can move the gradients at and beside Tl and Sn. In our tests it moved some heavy elements' by next to nothing, and Bi's in Bi₂Se₃ by over half.", "We haven't compared a gradient at Tl1 and Tl2 with measurement, so the known error doesn't cover it.", "The gradients are those of the magnetic state, whose order, uneven filling of the orbitals or slight distortion can give a site a gradient or an asymmetry that the structure's symmetry forbids. Where it makes a site's atoms differ, the largest is given. An NQR line leaves out the hyperfine field of that order, which would split it.", "The remaining notes are on the crystal's structure and ground state.", "In our tests on five chlorides and bromides, the gap in r²SCAN with a U was up to 1.5 eV too narrow. We have tested no fluoride, whose gap may be several eV too narrow.", "With spin–orbit coupling a gap in r²SCAN+U is usually too narrow, so it needn't be nearer the real one than the gap without.", "r²SCAN+U can choose the wrong magnetic order, or give one to a crystal that really has none."], "structure": {"cell": {"a": 6.123, "c": 7.779}, "sites": [["Tl", "1a", 0, 0, 0], ["Tl", "2d", "1/3", "2/3", 0.3047], ["Mn", "2d", "1/3", "2/3", 0.8445], ["Sn", "1b", 0, 0, 0.5], ["F", "3e", 0.5, 0, 0], ["F", "6i", 0.1715, 0.8285, 0.6918]], "relaxed_in": "r²SCAN+U (U = 1.7 eV on Mn)", "starting_structure": "a calculated one from the Alexandria database"}, "values": {"sites": {"Tl1": {"Vzz_1e21_V_per_m2": -2.09, "asymmetry": 0.0}, "Tl2": {"Vzz_1e21_V_per_m2": 2.06, "asymmetry": 0.0}, "Mn": {"Vzz_1e21_V_per_m2": 0.47, "asymmetry": 0.0, "Vzz_axis": "along c", "isotope": "55Mn", "quadrupole_coupling_size_MHz": 3.73, "highest_NQR_line_MHz": 1.12}, "Sn": {"Vzz_1e21_V_per_m2": -3.1, "asymmetry": 0.0}, "F1": {"Vzz_1e21_V_per_m2": 5.22, "asymmetry": 0.25}, "F2": {"Vzz_1e21_V_per_m2": 4.91, "asymmetry": 0.18}}}, "ground_state": {"method": "r²SCAN+U", "program": "dft", "energy_above_hull_meV_per_atom": 59, "magnetic_order": "antiferromagnetic"}, "notes_on_the_results": {"notes": ["By Löwdin's projections, Mn's d orbitals hold 5.20 electrons, and dxy + dx²−y² − (dxz + dyz)/2 − dz² is 0.00, with z along the axis of Vzz. These counts move charge from anions to cations, so they compare only between sites with like neighbours, and to about 0.03 electron. A positive imbalance makes Vzz more positive, but uneven p orbitals, which aren't counted, often outweigh it."]}, "run_times": {"this_property": ["r²SCAN+U single point with electric field gradients (15 atoms, 144 k-points, spin-polarised): 87 s on 4 vCPUs (Intel Xeon).", "r²SCAN+U single point (15 atoms, 144 k-points, spin-polarised): 2.2 min on 4 vCPUs (Intel Xeon).", "Together these used 15 vCPU-minutes."]}}